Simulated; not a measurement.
{"formula": "TiAtCl2", "space_group": "Amm2", "property": "effective masses", "method": {"name": "r²SCAN+U+rVV10 without spin–orbit coupling or phonons, as the bare bands' conductivity masses, averaged over each edge's carriers at 300 K", "program": "The DFT code and BoltzTraP2 26.3.1", "known_error": "We have no test on magnets or on bands as narrow as its electrons', whose masses depend strongly on the functional and the U, and whose real carriers often hop as small polarons."}, "notes": ["A carrier's mass is the harmonic mean over directions.", "The distance to the next band is the least at one k-point, among the states within 0.1 eV of the edge.", "Spin–orbit coupling on its heavy atoms can change the masses markedly.", "The moments are held in their order, which a real crystal may have lost at 300 K. Another order, even of nearly the same energy, can halve or double a heavy mass.", "These masses can depend strongly on the U, and with the same U two codes differed by a quarter in one of our tests. Real carriers in such a crystal may hop as small polarons, which are left out.", "The remaining notes are on the crystal's structure and ground state.", "Nearly all the compounds of At from which the hull is built are copies of like elements' compounds, so a missing competing phase is likelier than usual.", "Spin–orbit coupling, left out unless a result names it, is strong in At. In our r²SCAN tests it raised four astatides' formation energies by 0.2 eV per At atom, lowered KAtF₄'s by as much, and narrowed the astatides' gaps by up to 0.9 eV.", "In our tests on five chlorides and bromides, the gap in r²SCAN with a U was up to 1.5 eV too narrow.", "With spin–orbit coupling a gap in r²SCAN+U+rVV10 is usually too narrow, so it needn't be nearer the real one than the gap without.", "r²SCAN+U+rVV10 can choose the wrong magnetic order, or give one to a crystal that really has none.", "A U can give moments to a compound with one d electron that really has none, as it does the metal SrVO₃, and VO₂, whose ions really pair."], "structure": {"cell": {"a": 6.134, "b": 12.613, "c": 6.55}, "sites": [["Ti", "4c", 0.257, 0, 0], ["At", "4d", 0, 0.163, 0.1942], ["Cl", "2a", 0, 0, 0.7162], ["Cl", "2b", 0.5, 0, 0.2917], ["Cl", "4e", 0.5, 0.1309, 0.8422]], "relaxed_in": "r²SCAN+U+rVV10 (U = 1.4 eV on Ti)", "starting_structure": "a guess, made by putting other elements into another crystal's structure, with its cell estimated from like compounds, by learned potentials and a fit to DFT's volumes"}, "values": {"electron_mass_mₑ": 8.5, "electron_masses_by_direction_mₑ": {"along a": 4.2, "along b": 16, "along c": 19}, "electron_density_of_states_mass_mₑ": 15, "effective_density_of_conduction_states_at_300_K_per_cm3": 1.4e+21, "distance_to_the_next_conduction_band_of_its_spin_eV": 0.0, "hole_mass_mₑ": 3.0, "hole_masses_by_direction_mₑ": {"along a": 1.3, "along b": 6.8, "along c": 12}, "hole_density_of_states_mass_mₑ": 5.2, "effective_density_of_valence_states_at_300_K_per_cm3": 3e+20, "distance_to_the_next_valence_band_of_its_spin_eV": 0.0}, "ground_state": {"method": "r²SCAN+U+rVV10", "program": "dft", "energy_above_hull_meV_per_atom": 0, "magnetic_order": "antiferromagnetic"}, "notes_on_the_results": {"notes": ["Two bands of one spin meet at the conduction bottom, to within 5 meV.", "The magnetic cell is twice as large as the crystal's primitive cell. That folds the bands, so the next band can be the same one, brought from another wavevector."]}, "run_times": {"this_property": ["r²SCAN+U+rVV10 single point with band energies, 6 runs (16 atoms, 72 k-points, spin-polarised): from 92 s (bands at 1 k-point) to 11 min (bands at 249 k-points) on 16 vCPUs (Intel Xeon), summing to 42 min.", "BoltzTraP2, band interpolation and Boltzmann transport (16 atoms, 16 bands, 426 irreducible k-points): 6 s on 4 vCPUs (Intel Xeon).", "Together these used 11 vCPU-hours."]}}